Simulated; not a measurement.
{"formula": "PbSnO4", "space_group": "Cmmm", "property": "relaxed structure and formation energy", "method": {"name": "r²SCAN", "program": "dft", "known_error": "On oxides and halides in our tests, it missed measured formation enthalpies by 0.07 eV per atom and volumes by 1% on average. Its competing phases and elements may have used any of our builds. Put on one zero, their energies agreed within 0.13 meV per atom in nine of ten, but about one magnetic run in fifty ended in another state."}, "notes": ["A learned potential took the relaxation's first steps, and DFT finished it. No distortion of lower symmetry was looked for, except any that an order of spins or orbitals brings, so the crystal may be unstable against one.", "The values with spin–orbit coupling rest on a further run, with no atom moved. All the others leave it out. In our tests on four compounds of Pb, formation energies lay 0.12 eV per atom below measured enthalpies on average without the coupling, and 0.03 below with it.", "The hull is built from a list of measured and predicted phases of these elements, in the same method. Most of those were relaxed by a learned potential and then loosely by DFT, which in a few left the potential's cell as it was.", "Without spin–orbit coupling, which lowers free atoms of Tl, Pb, Bi and Po, the cohesive energy is too high.", "A label such as O1 counts that element's sites, in the structure's order.", "The formation energy is relative to fcc Pb, grey Sn and O₂ molecules.", "Our list of phases has no other structure of this formula, so none was compared.", "The gap of an oxide of Zn, Cd, In or tetravalent Sn in r²SCAN is often half the real one."], "caution": "Some of these results are doubtful; see the notes after them.", "values": {"formation_energy_eV_per_atom": -1.4, "energy_above_hull_meV_per_atom": 17, "cohesive_energy_eV_per_atom": 4.31, "band_gap_eV": 0.24, "gap_is_direct": true, "least_direct_gap_eV": 0.24, "density_g_per_cm3": 8.26, "volume_Å3_per_atom": 13.06, "magnetic_order": "none", "formation_energy_with_spin_orbit_eV_per_atom": -1.353, "band_gap_with_spin_orbit_eV": 0.27, "least_direct_gap_with_spin_orbit_eV": 0.27, "dimensions_of_bonding": 3, "is_polar": false, "nearest_neighbours_Å": {"Sn–O": 2.05, "Pb–O": 2.15}, "neighbours": {"Pb": "6 O (4 at 2.15 and 2 at 2.17 Å) [PbO₆ octahedron, angles 80 to 100°]", "Sn": "6 O (2 at 2.05 and 4 at 2.09 Å) [SnO₆ octahedron, angles 76 to 104°]", "O1": "1 Sn at 2.05 Å and 2 Pb at 2.15 Å", "O2": "2 Sn at 2.09 Å and 1 Pb at 2.17 Å"}, "shortest_distances_of_other_pairs_Å": {"Pb–Pb": 3.29, "Sn–Sn": 3.29, "Pb–Sn": 3.82}, "lowest_mixture_of_other_formulas": [{"formula": "PbO2", "space_group": "P4_2/mnm", "share_of_atoms": 0.5, "formation_energy_eV_per_atom": -0.964, "structure_is_from": "the Materials Project"}, {"formula": "SnO2", "space_group": "P4_2/mnm", "share_of_atoms": 0.5, "formation_energy_eV_per_atom": -1.869, "structure_is_from": "the Materials Project"}], "energy_above_that_mixture_meV_per_atom": 17}, "structure": {"cell": {"a": 6.885, "b": 6.914, "c": 3.291}, "sites": [["Pb", "2a", 0, 0, 0], ["Sn", "2c", 0.5, 0, 0.5], ["O", "4h", 0.2017, 0, 0.5], ["O", "4i", 0, 0.3143, 0]], "relaxed_in": "r²SCAN", "before_relaxation": {"source": "a calculated one, made by putting other elements into a structure from the Materials Project or the Crystallography Open Database and relaxing it with the learned potential PET-OMat", "space_group": "Cmmm", "cell": {"a": 6.993, "b": 7.041, "c": 3.335}, "sites": [["Pb", "2a", 0, 0, 0], ["Sn", "2c", 0.5, 0, 0.5], ["O", "4h", 0.2013, 0, 0.5], ["O", "4i", 0, 0.3153, 0]]}}, "notes_on_the_results": {"notes": ["With a gap as narrow as this crystal's, r²SCAN can put the wrong valley lowest, as it does in Ge.", "Through its 6 O, Pb shares edges with 2 Pb, and corners with 8 Sn. Through its 6 O, Sn shares edges with 2 Sn, and corners with 8 Pb.", "The relaxed crystal is itself among the listed phases, one from OQMD.", "No moments survive from a start with parallel spins.", "The band gap is direct, at Γ.", "Spin–orbit coupling changes the gap by at most a third, and on average narrows the direct gaps by under a third of the least one, so the bands are taken not to be inverted by it."]}, "run_times": {"relaxation_and_ground_state": ["The learned potential PET-MAD, first guess at the structure, which DFT may not use (6 atoms): 15 s on 4 vCPUs (AMD EPYC).", "r²SCAN single point, 5 runs (6 atoms): from 3 s (144 k-points, spin-polarised, light settings) to 11 s (512 k-points) on 4 vCPUs, summing to 26 s.", "r²SCAN relaxation (6 atoms, 216 k-points, 5 steps): 9 s on 4 vCPUs (Intel Xeon 6975P-C).", "r²SCAN single point with band energies, 2 runs (6 atoms, 300 k-points): 4 s (bands at 4 k-points) and 6 s (bands at 240 k-points) on 4 vCPUs (Intel Xeon 6975P-C).", "r²SCAN+SOC single point with band energies, 2 runs (6 atoms, 144 k-points): 6 s (with a search for the band edges over many further k-points) and 10 s (bands at 9 k-points) on 4 vCPUs.", "Together these used 5.1 vCPU-minutes."]}}